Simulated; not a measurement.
{"material": "amorphous SiO₂/largely crystalline HfO₂ with an oxide layer of 75% Pb and 25% Ta", "family": "dipole layers between amorphous silica and largely crystalline hafnia", "design": {"dopant": "Pb", "codopant": "Ta", "share": 25}, "added_cations_1e14_per_cm2": {"Pb": 5.44, "Ta": 1.81}, "method": "Learned potentials made this structure. NEP89 quenched the two films, and PET-MAD relaxed them, and then, with every mass set to 25 u, melted the middle of the stack at 5000 K, held it at 3200 K for 4.5 ps, cooled it to 1400 K in 9 ps and then to 100 K, and relaxed it. r²SCAN at 500 eV (PAW, Γ point, dipole correction) then relaxed it for up to 12 steps, towards 0.12 eV/Å. Atoms tagged 0 stayed where the potentials put them, and those tagged 2 moved as one body. The undoped stacks' and crystalline oxides' values were calculated beforehand in the DFT code, with the same PAW files. A threshold shift is the vacuum step of a blank, which is the same stack with a layer of HfO₂, less this stack's.", "check_against_measurements": "This method missed its check: for six elements, differences between mean shifts were 0.32 V off, where 0.25 was allowed and predicting no change gives 0.44. That supports a large change's direction, and not its size. The other quantities are unchecked. No measured shift was compared for Pb.", "limits": "There is no silicon channel, gate metal or fixed charge, and the layer was put at the interface by hand. The potentials have no explicit long-range electrostatics. PET-MAD's energies favour large dipoles more than r²SCAN's do, so it probably exaggerates differences between layers. The slab's free faces can set its gap. The melt's height is fixed by an assumed volume for each oxide, which the added thickness mostly repeats.", "note": "This is one small glass. Its step scatters from glass to glass by 0.6 to 1.2 V, depending on the layer, so only the mean of many is a prediction. A state's shares are as the DFT code divides it among the atoms, and another division would give other shares.", "zero_of_the_shifts": "The blank only adds HfO₂ to HfO₂, which should shift nothing, yet its vacuum step lies 0.26 ± 0.05 V from that of the stack with no layer, for an unknown cause. So the zero of these shifts is unsure by about that much, and those from the blank were mostly more negative than the measured ones.", "threshold_shift_of_all_cells_V": {"mean": -0.718, "standard_error": 0.073, "cells": 128, "mean_from_the_stack_with_no_layer": -0.453}, "r2SCAN": {"vacuum_step_hafnia_less_silica_eV": 0.486, "slab_gap_eV": 3.446, "highest_filled_state_shares": {"O": 0.89, "Si": 0.0, "Hf": 0.04, "Pb": 0.07, "Ta": 0.0}, "lowest_empty_state_shares": {"O": 0.59, "Si": 0.37, "Hf": 0.0, "Pb": 0.03, "Ta": 0.01}, "threshold_shift_V": -1.752, "largest_force_left_eV_per_angstrom": 0.075, "dopants": {"Pb": {"effective_coordination_number": 4.54, "oxygen_bond_angstrom": 2.439, "share_of_its_oxygens_on_Si": 0.4, "share_of_its_oxygens_on_Hf": 0.64}, "Ta": {"effective_coordination_number": 4.81, "oxygen_bond_angstrom": 1.916, "share_of_its_oxygens_on_Si": 0.1, "share_of_its_oxygens_on_Hf": 0.8}}, "Si_O_Si_bridges": 43, "oxygens_on_one_Si": 10, "O_O_bonds": 0}, "structure_from_the_learned_potentials": {"cell_angstrom": [10.5, 10.5, 29.0], "elements": "O O Si O O O O O O Si Si O Si Si Si O O O Si O O O Si O O O Si Si O O Si O O O Si O Si O O Si O O O O O Si O Si O Si Si O O Si Si Si O O O O O Si O O O O Si Si O O O O Hf O O Hf Hf O O Hf O O O Hf O O O O O O O O O Hf O O O Hf Hf O O Hf O Hf O O Hf O Hf O Hf O O O Hf O Hf Hf O O O O O Hf Hf O Hf Hf Hf Hf O O O O O O Hf O O O O Hf O O O O Pb Pb O Pb O O O O O Ta Ta O Pb O O Pb Pb", "tags": "0111101110000010111110111110000101101110001000100110001101101110110101012112212111112221121122221122211112222121211112222211211211111122112222221111111111111111111", "positions_angstrom": [[4.499, 5.243, 7.89], [1.778, 2.624, 9.718], [5.159, 2.167, 10.764], [0.11, 6.804, 14.751], [3.673, 1.62, 11.184], [5.368, 9.921, 7.72], [7.633, 3.909, 10.408], [1.848, 8.464, 10.84], [10.135, 7.578, 9.687], [0.792, 3.009, 8.54], [7.914, 2.068, 6.266], [8.447, 5.785, 8.399], [2.76, 0.124, 5.526], [0.438, 2.083, 5.755], [9.225, 6.244, 9.765], [2.792, 8.955, 5.112], [1.693, 8.6, 13.888], [7.986, 6.604, 10.77], [3.054, 9.482, 13.999], [10.109, 10.049, 10.791], [3.42, 9.829, 12.431], [0.823, 3.657, 5.371], [7.018, 5.284, 11.092], [5.9, 2.442, 12.158], [9.336, 0.397, 13.162], [9.406, 2.264, 11.424], [2.208, 2.27, 11.238], [3.788, 9.513, 7.913], [1.086, 4.467, 7.821], [6.609, 2.054, 5.261], [2.963, 7.455, 5.943], [5.738, 5.729, 10.221], [4.731, 3.863, 5.636], [7.146, 0.647, 14.659], [4.497, 4.971, 9.51], [4.02, 1.155, 5.107], [2.792, 5.191, 11.974], [10.259, 7.888, 12.306], [7.007, 5.107, 12.66], [8.201, 5.135, 6.942], [9.337, 1.757, 5.513], [6.716, 5.608, 6.373], [1.191, 1.236, 11.957], [8.079, 3.522, 6.97], [2.84, 0.066, 7.145], [6.01, 0.874, 8.135], [4.801, 3.413, 9.792], [5.057, 2.26, 5.793], [9.622, 5.495, 6.172], [9.186, 3.488, 10.37], [8.113, 10.023, 13.872], [3.342, 8.028, 7.42], [1.396, 0.926, 5.065], [5.08, 5.308, 6.36], [3.388, 9.003, 11.015], [0.835, 7.33, 13.411], [7.493, 1.018, 7.456], [0.345, 6.871, 17.759], [4.071, 5.201, 12.962], [1.676, 6.366, 5.96], [3.166, 5.417, 10.375], [10.128, 0.828, 11.832], [9.743, 2.905, 9.006], [4.261, 6.503, 5.562], [3.6, 9.7, 9.536], [9.962, 4.952, 10.492], [0.707, 5.04, 6.309], [0.242, 8.526, 10.894], [0.707, 1.94, 7.337], [2.197, 3.656, 12.08], [5.08, 1.998, 7.406], [5.96, 1.09, 9.765], [8.972, 4.625, 22.396], [5.604, 9.796, 20.24], [3.869, 8.002, 18.862], [3.721, 2.038, 23.501], [7.221, 2.039, 23.503], [4.023, 2.031, 19.388], [5.47, 5.988, 23.876], [9.747, 7.822, 16.252], [2.044, 9.949, 20.147], [3.102, 10.261, 17.723], [8.993, 4.723, 20.274], [7.24, 5.661, 19.784], [0.217, 8.762, 22.12], [8.974, 3.183, 23.925], [3.72, 8.761, 22.117], [2.592, 7.641, 16.7], [9.439, 2.18, 19.099], [3.725, 6.039, 21.918], [6.121, 1.884, 17.354], [8.832, 1.172, 16.782], [7.215, 8.76, 22.118], [8.965, 9.874, 22.403], [7.219, 6.041, 21.918], [8.966, 0.739, 23.875], [1.942, 4.85, 20.317], [0.091, 5.927, 19.637], [5.468, 9.878, 22.406], [7.225, 3.511, 22.109], [1.97, 3.181, 23.919], [9.588, 0.274, 18.554], [7.803, 9.795, 18.038], [4.79, 3.345, 18.199], [3.681, 5.086, 18.15], [0.221, 6.042, 21.916], [5.473, 4.627, 22.394], [5.469, 0.742, 23.882], [0.218, 7.284, 23.506], [9.017, 9.868, 20.27], [3.719, 7.285, 23.506], [5.68, 9.635, 16.71], [8.965, 8.429, 23.93], [5.341, 4.888, 20.254], [9.976, 2.914, 17.149], [0.392, 4.362, 18.224], [4.564, 7.998, 16.847], [0.219, 2.038, 23.5], [1.968, 5.986, 23.872], [3.723, 3.51, 22.108], [1.969, 0.739, 23.873], [0.217, 0.79, 21.916], [4.654, 8.012, 11.224], [7.355, 8.772, 19.722], [7.215, 7.285, 23.507], [0.095, 9.337, 17.442], [2.297, 1.342, 16.473], [1.968, 9.873, 22.401], [1.806, 8.534, 18.34], [3.52, 6.165, 19.84], [8.712, 9.132, 15.079], [6.682, 4.503, 18.051], [1.697, 7.246, 19.877], [0.872, 1.287, 17.906], [3.727, 0.79, 21.918], [1.969, 8.428, 23.928], [3.844, 0.075, 19.615], [8.657, 4.062, 16.06], [7.216, 0.791, 21.919], [0.221, 3.511, 22.106], [5.466, 8.432, 23.935], [1.973, 4.625, 22.394], [8.969, 5.988, 23.874], [5.472, 3.185, 23.921], [2.757, 0.344, 14.809], [5.557, 6.442, 16.056], [7.804, 3.118, 13.622], [6.699, 8.875, 10.677], [4.18, 8.572, 14.741], [1.888, 5.287, 16.558], [6.205, 4.027, 15.044], [3.636, 2.782, 16.676], [8.743, 7.171, 19.731], [1.691, 6.19, 12.613], [7.243, 9.222, 12.78], [7.092, 5.151, 16.338], [6.992, 0.472, 16.608], [0.929, 2.699, 15.804], [1.089, 2.396, 20.04], [8.187, 6.68, 16.553], [6.318, 7.233, 18.954], [4.387, 3.118, 13.962], [5.531, 7.044, 13.549]]}, "structure_after_r2SCAN": {"cell_angstrom": [10.5, 10.5, 29.0], "elements": "O O Si O O O O O O Si Si O Si Si Si O O O Si O O O Si O O O Si Si O O Si O O O Si O Si O O Si O O O O O Si O Si O Si Si O O Si Si Si O O O O O Si O O O O Si Si O O O O Hf O O Hf Hf O O Hf O O O Hf O O O O O O O O O Hf O O O Hf Hf O O Hf O Hf O O Hf O Hf O Hf O O O Hf O Hf Hf O O O O O Hf Hf O Hf Hf Hf Hf O O O O O O Hf O O O O Hf O O O O Pb Pb O Pb O O O O O Ta Ta O Pb O O Pb Pb", "tags": "0111101110000010111110111110000101101110001000100110001101101110110101012112212111112221121122221122211112222121211112222211211211111122112222221111111111111111111", "positions_angstrom": [[4.499, 5.243, 7.89], [1.768, 2.553, 9.69], [5.117, 2.137, 10.743], [-0.069, 6.689, 14.541], [3.632, 1.602, 11.186], [5.368, 9.921, 7.72], [7.629, 3.888, 10.389], [1.774, 8.413, 10.665], [10.048, 7.588, 9.557], [0.792, 3.009, 8.54], [7.914, 2.068, 6.266], [8.447, 5.785, 8.399], [2.76, 0.124, 5.526], [0.438, 2.083, 5.755], [9.192, 6.239, 9.768], [2.792, 8.955, 5.112], [1.48, 8.602, 13.733], [7.942, 6.569, 10.761], [2.898, 9.388, 13.849], [10.07, 10.047, 10.679], [3.323, 9.738, 12.306], [0.823, 3.657, 5.371], [7.006, 5.232, 11.114], [5.857, 2.43, 12.118], [9.23, 0.319, 13.052], [9.416, 2.242, 11.37], [2.152, 2.217, 11.228], [3.788, 9.513, 7.913], [1.086, 4.467, 7.821], [6.609, 2.054, 5.261], [2.963, 7.455, 5.943], [5.707, 5.656, 10.255], [4.731, 3.863, 5.636], [6.961, 0.536, 14.462], [4.472, 4.927, 9.505], [4.02, 1.155, 5.107], [2.716, 5.134, 11.913], [10.159, 7.823, 12.125], [7.029, 5.062, 12.678], [8.201, 5.135, 6.942], [9.337, 1.757, 5.513], [6.716, 5.608, 6.373], [1.148, 1.164, 11.935], [8.079, 3.522, 6.97], [2.84, 0.066, 7.145], [6.01, 0.874, 8.135], [4.764, 3.361, 9.74], [5.057, 2.26, 5.793], [9.622, 5.495, 6.172], [9.186, 3.491, 10.36], [7.963, 9.942, 13.695], [3.342, 8.028, 7.42], [1.396, 0.926, 5.065], [5.08, 5.308, 6.36], [3.31, 8.928, 10.904], [0.702, 7.277, 13.262], [7.493, 1.018, 7.456], [0.102, 6.706, 17.54], [3.992, 5.111, 12.891], [1.676, 6.366, 5.96], [3.112, 5.348, 10.316], [10.081, 0.783, 11.771], [9.738, 2.942, 8.98], [4.261, 6.503, 5.562], [3.561, 9.741, 9.502], [9.948, 4.961, 10.497], [0.707, 5.04, 6.309], [0.176, 8.519, 10.758], [0.707, 1.94, 7.337], [2.062, 3.623, 12.026], [5.08, 1.998, 7.406], [5.939, 1.065, 9.754], [8.753, 4.363, 22.144], [5.386, 9.569, 19.992], [3.624, 7.839, 18.641], [3.501, 1.777, 23.25], [7.001, 1.778, 23.252], [3.778, 1.794, 19.134], [5.25, 5.726, 23.625], [9.537, 7.666, 16.05], [1.805, 9.714, 19.892], [2.884, 10.051, 17.478], [8.779, 4.487, 20.02], [7.028, 5.424, 19.572], [-0.003, 8.5, 21.868], [8.754, 2.921, 23.674], [3.501, 8.499, 21.865], [2.361, 7.454, 16.466], [9.262, 1.982, 18.903], [3.505, 5.778, 21.666], [5.869, 1.679, 17.17], [8.595, 1.012, 16.589], [6.995, 8.498, 21.867], [8.746, 9.612, 22.151], [6.999, 5.779, 21.666], [8.746, 0.478, 23.624], [1.739, 4.609, 20.056], [-0.129, 5.699, 19.398], [5.249, 9.616, 22.154], [7.006, 3.249, 21.858], [1.75, 2.919, 23.668], [9.357, 0.085, 18.34], [7.566, 9.606, 17.822], [4.6, 3.176, 18.066], [3.491, 4.935, 17.902], [0.001, 5.78, 21.665], [5.254, 4.366, 22.143], [5.25, 0.481, 23.631], [-0.002, 7.022, 23.254], [8.802, 9.616, 20.022], [3.5, 7.024, 23.254], [5.471, 9.429, 16.456], [8.745, 8.167, 23.679], [5.109, 4.559, 19.976], [9.79, 2.72, 16.938], [0.198, 4.187, 17.968], [4.326, 7.812, 16.655], [-0.001, 1.776, 23.248], [1.749, 5.724, 23.621], [3.503, 3.248, 21.856], [1.749, 0.477, 23.621], [-0.003, 0.529, 21.665], [4.551, 7.912, 11.048], [7.127, 8.548, 19.494], [6.996, 7.023, 23.255], [-0.128, 9.179, 17.206], [2.129, 1.198, 16.304], [1.749, 9.611, 22.149], [1.561, 8.329, 18.115], [3.293, 5.962, 19.606], [8.511, 9.006, 14.882], [6.501, 4.309, 17.825], [1.485, 7.01, 19.637], [0.664, 1.101, 17.686], [3.507, 0.529, 21.667], [1.749, 8.166, 23.677], [3.62, -0.165, 19.386], [8.495, 3.935, 15.862], [6.997, 0.529, 21.668], [0.001, 3.249, 21.854], [5.246, 8.17, 23.683], [1.753, 4.363, 22.143], [8.75, 5.726, 23.623], [5.252, 2.923, 23.669], [2.672, 0.272, 14.629], [5.344, 6.264, 15.838], [7.75, 2.981, 13.577], [6.602, 8.746, 10.497], [3.963, 8.401, 14.561], [1.697, 5.074, 16.313], [6.047, 3.81, 14.898], [3.427, 2.676, 16.495], [8.508, 6.93, 19.461], [1.637, 6.182, 12.498], [7.131, 9.189, 12.549], [6.899, 4.996, 16.142], [6.762, 0.288, 16.412], [0.729, 2.5, 15.58], [0.91, 2.134, 19.837], [7.959, 6.55, 16.322], [6.043, 6.993, 18.796], [4.238, 2.962, 13.906], [5.42, 6.958, 13.432]]}, "run_times": ["melt and quench of 2 cells with the learned potential PET-MAD, 64 runs (163 atoms): 2,686 to 6,185 s each on 4 vCPUs (AMD EPYC).", "r²SCAN relaxation, 128 runs (163 atoms): 104 to 767 s each on 16 vCPUs (AMD EPYC, Intel Xeon).", "HSE06 single point, 4 runs (163 atoms): 394 to 766 s each on 16 vCPUs (AMD EPYC, Intel Xeon)."]}